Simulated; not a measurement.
{"formula": "MgZnO2", "space_group": "Pmc2_1", "property": "a dopant's or impurity's charge states, levels and formation energy", "of": {"defect": "Y on Zn's site"}, "series": ["Guests on Zn's site in MgZnO2 (Pmc2_1)", "Y on Zn's site in different crystals"], "results": {"r²SCAN": {"method": {"name": "r²SCAN supercell at one k-point, searched from several starting structures in PBEsol, corrected for its size, and set against HSE06's band edges, with the energies of the states that are stable or nearly so from a larger supercell of 160 atoms", "program": "VASP 6.6.1 for the supercells and the alignment of the band edges, and our DFT code for the host's permittivities, gap in HSE06 and competing phases, with our own scripts for the search, the relaxations and the size correction", "known_error": "As it's run here, 16 levels of single donors were 0.12 eV from measured ones on average, or 39% of their mean depth. It gave no value for 4 more, which may be the harder ones. The tests of the method as it's run here weren't blind: the calculation, and our rules for which values count, were refined after results on those cases had been seen, though nothing was fitted to them. With earlier builds and no larger supercell, a blind test missed our pass mark on 20 donors, whose depths were 0.15 eV from measured ones on average (75% of the mean depth). Formation energies were checked only for 8 interstitial 3d metals in Si, and were 0.43 eV (16%) from measured ones on average, and mostly too low.", "formation_energies": "They are VASP's, all shifted by under 0.01 eV, which is our DFT code's difference from it on single points at a charge of +1, each with its own elements. That is because VASP's PAW files here are lighter."}, "values": {"host_band_gap_in_HSE06_eV": 3.87, "stable_charges": [1, 0], "further_charges_may_be_stable": true, "transition_levels": [{"charges": "+1/0", "rests_on": "a hydrogen-like model with r²SCAN's band mass", "above_valence_band_eV": 3.78, "below_conduction_band_eV": 0.08, "kind": "shallow donor"}], "formation_energy_with_fermi_level_at_valence_band_top_eV": {"+1": -1.84, "0": 1.94}, "formation_energy_with_fermi_level_in_mid_gap_eV": 0.09, "growth_for_these_energies": {"favours_the_defect": "most", "chemical_potentials_from_elements_at_0_K_eV": {"Y": -4.76, "Zn": 0.0}, "in_equilibrium_with": ["the phases into which the crystal would decompose, in its place", "elemental Zn", "solid ZnO from the Materials Project", "solid Y₂O₃ from the Materials Project"]}}, "bader_charges": {"method": "Bader's partition of r²SCAN's density in our DFT code, on VASP's structures and spins, in units of e. They are usually much smaller than formal charges.", "by_the_cell's_charge": {"+1": {"guest": 2.15, "atom_that_it_replaces": 1.27, "nearest_neighbours": [{"element": "O", "count": 4, "mean_charge": -1.52, "in_the_perfect_crystal": -1.5}]}}}, "second_code": {"method": "Our DFT code repeated the stable states in r²SCAN as single points on VASP's structures and spins, with its own PAW files and its own energies of the elements. It then searched each for a lower electronic state, with the spin free and the atoms held. The structures, the band edges, any change in a larger supercell and any hydrogen-like estimate are taken from the first calculation, so those aren't checked.", "formation_energy_from_the_elements_in_mid_gap": {"VASP_eV": -4.67, "dft_eV": -4.67, "difference_as_percent": 0.0}, "search_by_charge": {"+1": "It found no state more than 0.05 eV lower."}}}, "HSE06": {"method": {"name": "HSE06 supercell at one k-point, with the atoms relaxed from where r²SCAN left them after a search in PBEsol, and corrected for its size, with r²SCAN's changes of energy in a larger supercell of 160 atoms", "program": "Our DFT code, after the semilocal runs in VASP 6.6.1, with our own scripts for the search, the relaxations and the size correction", "known_error": "As it's run here, 19 levels of single donors were 0.10 eV from measured ones on average, or 32% of their mean depth. It gave no value for 1 more, which may be the harder ones. The tests of the method as it's run here weren't blind: the calculation, and our rules for which values count, were refined after results on those cases had been seen, though nothing was fitted to them. With an earlier build of VASP, no larger supercell and the atoms held, a blind test missed our pass mark on 20 donors, whose depths were 0.13 eV from measured ones on average (59% of the mean depth)."}, "values": {"host_band_gap_eV": 3.87, "stable_charges": [1, 0], "further_charges_may_be_stable": true, "transition_levels": [{"charges": "+1/0", "rests_on": "a hydrogen-like model with r²SCAN's band mass", "above_valence_band_eV": 3.78, "below_conduction_band_eV": 0.08, "kind": "shallow donor"}]}}, "DD-RSH-CAM": {"method": {"name": "DD-RSH-CAM supercell at one k-point, with the atoms relaxed from where r²SCAN left them after a search in PBEsol, and corrected for its size, with r²SCAN's changes of energy in a larger supercell of 160 atoms", "program": "Our DFT code, after the semilocal runs in VASP 6.6.1, with our own scripts for the search, the relaxations and the size correction", "known_error": "As it's run here, 20 levels of single donors were 0.15 eV from measured ones on average, or 50% of their mean depth, and mostly too deep. The tests of the method as it's run here weren't blind: the calculation, and our rules for which values count, were refined after results on those cases had been seen, though nothing was fitted to them. With an earlier build of VASP, no larger supercell and the atoms held, a blind test missed our pass mark on 17 donors, whose depths were 0.19 eV from measured ones on average (79% of the mean depth)."}, "values": {"host_band_gap_eV": 5.73, "stable_charges": [1, 0], "further_charges_may_be_stable": true, "transition_levels": [{"charges": "+1/0", "rests_on": "a hydrogen-like model with r²SCAN's band mass", "above_valence_band_eV": 5.65, "below_conduction_band_eV": 0.08, "kind": "shallow donor"}]}}}, "agreement": "The functionals r²SCAN, HSE06 and DD-RSH-CAM agree that this defect can turn positive (a donor level), and that it is stable at a charge of +1 and 0. A level counts here however deep it is, and needn't dope the crystal. Further charges may be stable in each. The one level that can be compared is (+1/0): r²SCAN, HSE06 and DD-RSH-CAM make it shallow by the same hydrogen-like model, and differ by 1% of the gap. These results aren't independent: the hybrids start from r²SCAN's structures and spins, or from each other's, and try no other charge, and r²SCAN takes HSE06's band edges.", "formation_energy_from_the_elements_in_mid_gap": {"about": "The guest comes from its element at 0 K, and any atom that it replaces returns to its own, so no compound limits their chemical potentials. The Fermi level is in the middle of HSE06's gap, and each method has its own lowest charge there. The elements have r²SCAN's structures and magnetic orders in each method, but for weak moments and moves worth under 0.05 eV, and any change that r²SCAN found in a larger supercell is added in each. Unless it's noted otherwise, the r²SCAN and rev-vdW-DF2 values are VASP's, shifted by our DFT code's difference from it on single points in r²SCAN. The HSE06 value comes from the same code and supercells as its levels, with no dispersion forces. The rev-vdW-DF2 value comes from single points in VASP on r²SCAN's structures and spins, at each charge within 0.5 eV of the lowest in r²SCAN. HSE06's and rev-vdW-DF2's formation energies haven't been checked against measurements. HSE06's value rests on elemental Y, and a hybrid is poorly suited to a metal with partly filled d bands.", "r²SCAN": {"program": "VASP, shifted towards our DFT code", "charge": 1, "energy_eV": -4.67}, "HSE06": {"program": "our DFT code", "charge": 1, "energy_eV": -4.6, "by_charge_with_fermi_level_at_valence_band_top_eV": {"+1": -6.53}}, "rev-vdW-DF2": {"program": "VASP, shifted towards our DFT code", "charge": 1, "energy_eV": -4.51}, "agreement": {"on_the_sign": "they agree", "spread_eV": 0.16, "spread_as_percent_of_the_mean_size": 3}}, "explaining_quantities": {"about": "These are for the first supercell, and the charges that came out stable, except those whose energy is only an estimate. Each functional relaxes from the last one's structure, and stops once it's predicted to gain under 8 meV more (16 in r²SCAN, after its first step), so distances may be a few hundredths of an Å off its own minimum, or still the last one's. One k-point can split bonds that should be equal, by as much as 6% for a soft centre in a narrow gap, and so a splitting of that size doesn't show a real distortion. A guest's move off its site may be false too. Orbitals are Kohn–Sham ones at the supercell's one k-point, which misses the band edges, and count from that functional's own valence-band top with no correction for the cell's charge, so they aren't transition levels. The nearest atoms needn't all be bonded.", "host_band_edges_on_r²SCAN's_structure_with_the_mean_potentials_aligned": {"r²SCAN": {"valence_band_top_eV": 0.0, "conduction_band_bottom_eV": 2.66}, "HSE06": {"valence_band_top_eV": -0.92, "conduction_band_bottom_eV": 2.95}}, "host_static_permittivity_in_r²SCAN_principal_values": [6.5, 6.9, 7.7], "r²SCAN": {"moments_and_shares": "within VASP's atomic spheres", "nearest_atoms_of_the_replaced_atom_Å": {"O": [1.97, 1.98, 1.98, 1.99]}, "by_charge": {"+1": {"no_atom_moved_in_this_functional": true, "nearest_atoms_Å": {"O": [2.12, 2.12, 2.12, 2.16]}, "guest_off_its_site_Å": 0.11, "largest_move_of_a_host_atom_Å": 0.19, "the_cell's_moment_μB": 0, "highest_filled_orbital": {"eV": -0.12, "percent_on_the_guest": 0}, "lowest_empty_orbital": {"eV": 3.47, "percent_on_the_guest": 2}}}}, "HSE06": {"moments_and_shares": "Hirshfeld's and Voronoi's, in our DFT code", "nearest_atoms_of_the_replaced_atom_Å": {"O": [1.97, 1.98, 1.98, 1.99]}, "by_charge": {"+1": {"nearest_atoms_Å": {"O": [2.11, 2.11, 2.11, 2.16]}, "guest_off_its_site_Å": 0.12, "largest_move_of_a_host_atom_Å": 0.18, "the_cell's_moment_μB": 0, "highest_filled_orbital": {"eV": -0.12, "percent_on_the_guest": 0}, "lowest_empty_orbital": {"eV": 4.7, "percent_on_the_guest": 1}}}}, "DD-RSH-CAM": {"moments_and_shares": "Hirshfeld's and Voronoi's, in our DFT code", "nearest_atoms_of_the_replaced_atom_Å": {"O": [1.98, 1.98, 1.98, 1.99]}, "by_charge": {"+1": {"nearest_atoms_Å": {"O": [2.1, 2.11, 2.11, 2.15]}, "guest_off_its_site_Å": 0.11, "largest_move_of_a_host_atom_Å": 0.18, "the_cell's_moment_μB": 0, "highest_filled_orbital": {"eV": -0.16, "percent_on_the_guest": 0}, "lowest_empty_orbital": {"eV": 6.58, "percent_on_the_guest": 2}}}}}, "structure": {"host": {"relaxed_in": "r²SCAN", "relaxed_by": "our DFT code", "cell": {"a": 3.265, "b": 5.614, "c": 5.153}, "sites": [["Mg", "2a", 0, 0.1706, 0], ["Zn", "2b", 0.5, 0.333, 0.5002], ["O", "2a", 0, 0.1638, 0.6163], ["O", "2b", 0.5, 0.3324, 0.1146]], "starting_structure": "an ordered model of a disordered alloy, made by putting other elements into a structure from the Materials Project or the Crystallography Open Database and relaxing it with the learned potential PET-OMat"}, "defect_in_r²SCAN": {"supercell_vectors_Å": [[-6.529, 5.614, 5.153], [-6.529, 5.614, -5.153], [-6.529, -5.614, 5.153]], "the_16_nearest_atoms_from_the_guest_by_charge_Å": {"+1": [["O", 0.0, 2.06, 0.51], ["O", -1.75, -1.05, 0.56], ["O", 1.75, -1.05, 0.56], ["O", 0.0, -0.05, -2.16], ["O", 0.0, -0.03, 2.87], ["Zn", 0.0, 1.94, 2.53], ["Mg", -1.7, -0.99, 2.55], ["Mg", 1.7, -0.99, 2.55], ["Zn", -3.32, -0.02, -0.11], ["Zn", 3.32, -0.02, -0.11], ["Zn", 0.0, 1.88, -2.74], ["Mg", 1.66, 2.89, -0.11], ["Mg", -1.66, 2.89, -0.11], ["Mg", -1.69, -2.91, -0.12], ["Mg", 1.69, -2.91, -0.12], ["Mg", -1.64, -0.95, -2.79]]}}}, "notes": {"on all the methods": ["Charges from +1 to −1 were calculated, in a supercell of 64 atoms whose images lie 10.0 Å apart. There, at one mean-value k-point, away from Γ, VASP relaxed 16 defect structures with PBEsol, and then, with r²SCAN, the best at each charge that the defect held. A relaxation stops, often at its first step in the second functional, once it is predicted to gain under 4 meV more in the first or 8 meV in the second (16 after its first step), and that gain is counted. One that runs out of steps may have up to 50 meV left. The size correction (after Kumagai and Oba) uses a static permittivity of 6.5 to 7.7 by axis. Of the structures in PBEsol, 4 began from random distortions, at a charge of +1. Where PBEsol left other forms near the best there, the lowest few were relaxed in r²SCAN too. That stage found no clearly lower state that is counted.", "At a charge of −1 the extra electrons spread widely from each of the search's usual starting structures that settled in PBEsol, whose conduction band lies too low. So four distorted starting structures were relaxed again at a k-point where that band lies 1.02 eV higher. None gave a settled structure with those electrons localised in the gap. A DX centre isn't ruled out.", "Only the nearest neighbours are listed, so longer bonds may be left out.", "Every value leaves out spin–orbit coupling, which in r²SCAN hardly changes the host's gap.", "The host was relaxed with its symmetry kept. On a coarser k-mesh that both codes took, VASP's gap with the supercell's PAW files differs from our DFT code's in HSE06 by −0.040 eV (−1.0%), and in DD-RSH-CAM by −0.059 eV (−1.0%). The conduction-band bottom is set by our DFT code's gap, so depths below it from VASP's cells would change by as much against VASP's own.", "DD-RSH-CAM's share of exact exchange comes from the electronic permittivity in r²SCAN, and wasn't made self-consistent. Fitted to the screening in the random-phase approximation on r²SCAN's bands, its inverse range is 1.39 Å⁻¹.", "The search can still miss a lower structure. In 91 settled defects of a random sample, twelve further random starting structures at each charge that they held lowered the least energy at some Fermi level by over 0.1 eV in 11, in r²SCAN's first supercell. The median of those falls was 0.4 eV (17% of the gap), and the largest 1.9 eV. Counting unstable charges too, 27 of 424 states fell by over 0.1 eV. This record's values include no such further random structures.", "To scale any error here, 0.1 eV is 2.6% of this crystal's gap in HSE06. The tests and other runs of ours that the methods' notes cite mostly used earlier builds of the programs."], "on r²SCAN": ["Aligned by the mean electrostatic potential, HSE06's valence-band top lies 0.92 eV below r²SCAN's, and its conduction-band bottom 0.29 eV above r²SCAN's, whose gap is 2.66 eV with the supercell's settings. Unless it is said below, a deep level stays put while those edges move, so its depth changes by that edge's shift.", "With r²SCAN, VASP also relaxed the states that are stable or nearly so in a larger supercell, of 160 atoms whose images lie 13.1 Å apart, and corrected them likewise. That changed their energies by −0.01 eV at +1. The results include those changes, while the structures are the first cell's. Any other charge takes the change of the nearest one that was repeated. Counting from the valence-band top, the first cell alone gave (+1/0) shallow, about 0.084 eV from the conduction-band bottom by a hydrogen-like model.", "The level (+1/0) is shallow: no deeper state of its electron was found by a search that began in PBEsol, and a hydrogen-like model with a calculated band mass of 0.3 free-electron masses binds it by roughly 0.084 eV.", "At a charge of +1, it has 4 O at 2.12 to 2.16 Å, where Zn had 4 O at 1.98 Å.", "These energies put the crystal 51 meV per atom above its competing phases of other formulas, so it is taken as level with them, which narrows the chemical potentials' range or fixes them.", "O₂ is taken as no richer than at 1000 K and 1 bar, and all else is at 0 K. With the Fermi level less than 1.84 eV above the valence-band top its energy is below zero, so it would form until it had pushed the Fermi level back. No growth is in equilibrium with so unstable a crystal. ", "HSE06 often makes so wide a gap too narrow, by a few tenths of an eV or, in the widest, by over 2 eV, so levels may lie further from one edge or both than is given, and one just inside the true gap may be missed. The edges' error also passes into the formation energies of charged states, and of those with a shallow or localised carrier.", "The chemical potentials rest on energies at 0 K in r²SCAN, by our DFT code, of the elements, the host and any competing phases, each relaxed within its symmetry and searched for lower magnetic states in small cells. Those phases were picked from lists of known and predicted crystals by earlier calculations and learned potentials' estimates, so one may have been missed. Unmeasured cells that seem to be only the host with a little of the guest weren't counted."], "on HSE06": ["Our DFT code then relaxed the perfect cell and two of the defect's structures in HSE06, on the same lattice. The perfect cell's atoms moved by up to 0.01 Å, which gained 0.01 eV, and the defect's structures were given the same moves beforehand. The valence-band top and the gap of 3.87 eV are HSE06's by our DFT code for the crystal's own cell, whose atoms were relaxed likewise, but on a k-mesh and with its symmetry kept. That hardly changed the gap.", "At each structure's end our DFT code searched for a lower electronic state, with the net spin free. The atoms were held in that search, so it can miss a state that is lower only once they have moved. For the states that count it found none more than 0.03 eV lower.", "With r²SCAN, VASP also relaxed the states that are stable or nearly so in a larger supercell, of 160 atoms whose images lie 13.1 Å apart, and corrected them likewise. That changed their energies by −0.01 eV at +1. HSE06 wasn't run in that cell, and its energies at those charges are given the same changes. Any other charge takes the change of the nearest one that was repeated.", "As the Fermi level rises through the gap, the defect's charge goes from +1 to 0. (+1/0) is shallow: no deeper state of its electron was found, and a hydrogen-like model with a calculated band mass of 0.3 free-electron masses binds it by roughly 0.084 eV. No negative state was found to be stable in the gap.", "Counting from the valence-band top, the study from r²SCAN's energies, in the same gap, has (+1/0) shallow, about 0.084 eV from the conduction-band bottom by a hydrogen-like model.", "At a charge of +1, it has 4 O at 2.11 to 2.16 Å, where Zn had 4 O at 1.98 Å.", "In HSE06 some of the charge is in a band at a charge of 0, so that state is left out.", "The defect's own relaxation in HSE06 gained 0.01 eV at +1.", "These further numbers aren't settled. A state at a charge of 0 isn't counted, since some of the charge is in a band. If it is counted, then by HSE06's own states, at +1 and 0, (+1/0) lies 0.44 eV inside the conduction band. The energy of so spread an electron depends on the cell. At its one k-point, the perfect crystal's lowest empty level lies 0.88 eV above the conduction-band bottom, and the electron gains up to 0.17 eV by exchange with itself.", "A shallow level's depth isn't the hybrid's own, since the model takes the mass and permittivity that the study in r²SCAN used. HSE06 often makes so wide a gap too narrow, by a few tenths of an eV or, in the widest, by over 2 eV, so levels may lie further from one edge or both than is given, and one just inside the true gap may be missed."], "on DD-RSH-CAM": ["Our DFT code then relaxed the perfect cell and two of the defect's structures in DD-RSH-CAM, on the same lattice. The perfect cell's atoms moved by up to 0.01 Å, which gained 0.01 eV, and the defect's structures were given the same moves beforehand. The valence-band top and the gap of 5.73 eV are DD-RSH-CAM's by our DFT code for the crystal's own cell, whose atoms were relaxed likewise, but on a k-mesh and with its symmetry kept. That widened the gap by 0.01 eV. DD-RSH-CAM's share of exact exchange falls from 100% at short range to 30% at long range, which is the inverse of the crystal's electronic permittivity, and is half way between at 0.3 Å.", "At each structure's end our DFT code searched for a lower electronic state, with the net spin free. The atoms were held in that search, so it can miss a state that is lower only once they have moved. For the states that count it found none more than 0.03 eV lower.", "With r²SCAN, VASP also relaxed the states that are stable or nearly so in a larger supercell, of 160 atoms whose images lie 13.1 Å apart, and corrected them likewise. That changed their energies by −0.01 eV at +1. DD-RSH-CAM wasn't run in that cell, and its energies at those charges are given the same changes. Any other charge takes the change of the nearest one that was repeated.", "As the Fermi level rises through the gap, the defect's charge goes from +1 to 0. (+1/0) is shallow: no deeper state of its electron was found, and a hydrogen-like model with a calculated band mass of 0.3 free-electron masses binds it by roughly 0.084 eV. No negative state was found to be stable in the gap.", "Counting from the valence-band top, the study from r²SCAN's energies, in HSE06's gap of 3.9 eV, has (+1/0) shallow, about 0.084 eV from the conduction-band bottom by a hydrogen-like model.", "At a charge of +1, it has 4 O at 2.10 to 2.15 Å, where Zn had 4 O at 1.98 Å.", "In DD-RSH-CAM some of the charge is in a band at a charge of 0, so that state is left out.", "The defect's own relaxation in DD-RSH-CAM gained 0.02 eV at +1.", "These further numbers aren't settled. A state at a charge of 0 isn't counted, since some of the charge is in a band. If it is counted, then by DD-RSH-CAM's own states, at +1 and 0, (+1/0) lies 0.03 eV inside the conduction band. The energy of so spread an electron depends on the cell. At its one k-point, the perfect crystal's lowest empty level lies 0.90 eV above the conduction-band bottom, and the electron gains up to 0.57 eV by exchange with itself.", "A shallow level's depth isn't the hybrid's own, since the model takes the mass and permittivity that the study in r²SCAN used. In our tests on oxides of Zn, Cd or main-group metals, DD-RSH-CAM's gap was usually wider than the measured one, in nine of them by 0.7 eV on average. So this gap may be too wide, and levels may lie nearer one edge or both than is given."]}, "run_times": ["HSE06 single point, with a search for lower states, in our DFT code (64 atoms): 159 s on 8 vCPUs (AMD EPYC).", "HSE06 relaxation, with a search for lower states, in our DFT code, 3 runs (64 atoms): 133 to 816 s each on 8 vCPUs (AMD EPYC, Intel Xeon).", "HSE06 band edges of the host in our DFT code (8 atoms): 12 s on 16 vCPUs (AMD EPYC).", "HSE06 relaxation of the host's own cell in our DFT code (8 atoms): 16 s on 8 vCPUs (AMD EPYC).", "HSE06 band edges of the host in our DFT code (8 atoms): 24 s on 8 vCPUs (AMD EPYC).", "DD-RSH-CAM single point, with a search for lower states, in our DFT code (64 atoms): 240 s on 8 vCPUs (AMD EPYC).", "DD-RSH-CAM relaxation, with a search for lower states, in our DFT code, 3 runs (64 atoms): 191 to 1,360 s each on 8 vCPUs (AMD EPYC, Intel Xeon).", "DD-RSH-CAM band edges of the host in our DFT code (8 atoms): 14 s on 16 vCPUs (AMD EPYC).", "DD-RSH-CAM relaxation of the host's own cell in our DFT code (8 atoms): 81 s on 8 vCPUs (Intel Xeon).", "DD-RSH-CAM band edges of the host in our DFT code (8 atoms): 54 s on 8 vCPUs (Intel Xeon).", "HSE06 single point of a reference in our DFT code, 2 runs (2 atoms): 28 to 32 s each on 8 vCPUs (AMD EPYC).", "r²SCAN single point, with a search for lower states, in our DFT code, 2 runs (64 atoms): 29 to 38 s each on 8 vCPUs (AMD EPYC).", "r²SCAN single point of a reference in our DFT code, 2 runs (2 atoms): 6 to 11 s each on 8 vCPUs (AMD EPYC, Intel Xeon)."]}